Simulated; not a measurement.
{"formula": "MgSiP2", "space_group": "I-42d", "property": "an insulator's gap by self-consistent GW, the same whatever the starting functional", "method": {"name": "QSGW, starting from the crystal as relaxed in r²SCAN", "program": "VASP 6.6.1; our DFT code", "as_run": ["QSGW, by VASP on top of our DFT code's G₀W₀, on the structure that r²SCAN relaxed in our DFT code, without spin–orbit coupling or phonons. Starting from HSE06, the levels and orbitals are iterated in both G and the screening."], "by_quantity": ["band gap, least direct gap: QSGW"], "in_general": "Quasiparticle self-consistent GW iterates the levels and orbitals until they reproduce themselves, so it doesn't depend on the starting functional. Its screening lacks the attraction between electrons and holes and is too weak, so its gaps were 0.55 eV wider than measured ones on average over 154 crystals (Großmann and colleagues, 2025). Spin–orbit coupling and phonons, which both narrow gaps, are left out. Our DFT code calculates the first step and VASP the further cycles. Our own scripts extrapolate the first step in plane waves and k-points, add the cycles' change, corrected for their coarse mesh, and interpolate onto denser bands."}, "notes": ["QSGW, by VASP on top of our DFT code's G₀W₀, on the structure that r²SCAN relaxed in our DFT code, without spin–orbit coupling or phonons. Starting from HSE06, the levels and orbitals are iterated in both G and the screening."], "values": {"band_gap_by_QSGW_in_eV": 2.65, "least_direct_gap_by_QSGW_in_eV": 2.65}, "structure": {"cell": {"a": 5.721, "c": 10.195}, "sites": [["Mg", "4a", 0, 0, 0], ["Si", "4b", 0, 0, 0.5], ["P", "8d", 0.2927, 0.25, 0.125]], "relaxed_in": "r²SCAN", "starting_structure": "a calculated one from the Open Quantum Materials Database"}, "notes_on_the_results": {"notes": ["Band gap by QSGW: 2.65 eV, direct, at Γ.", "Between the two edge states HSE06 gives a gap of 2.00 eV, one step of GW from it gives 2.49 and QSGW gives 2.65."], "on_the_method": {"caveats": ["The numerical error is about ±0.09 eV, its largest part from the first step's extrapolations."], "uncertainty_of_the_calculation": {"band gap": "0.09 eV"}}}, "run_times": {"this_calculation": ["Our DFT code, G₀W₀@HSE06 quasiparticle energies with their ground state, 2 runs (8 atoms, 403 bands, 100 eV screening cutoff): 5.9 min (16 k-points) and 11 min (32 k-points) on 4 vCPUs (Intel Xeon).", "Our DFT code, G₀W₀@r²SCAN quasiparticle energies with their ground state, 4 runs (8 atoms, 4 k-points): from 19 s (403 bands, 100 eV screening cutoff) to 6.6 min (1,612 bands, 260 eV screening cutoff) on 4 vCPUs (Intel Xeon), summing to 9.1 min.", "Our DFT code, r²SCAN single point with band energies (8 atoms, 75 k-points, bands at 6 k-points): 7 s on 4 vCPUs (Intel Xeon)."]}}